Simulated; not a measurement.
{"material": "amorphous SiO₂/largely crystalline HfO₂ with an oxide layer of 75% Gd and 25% Th", "family": "dipole layers between amorphous silica and largely crystalline hafnia", "design": {"dopant": "Gd", "codopant": "Th", "share": 25}, "added_cations_1e14_per_cm2": {"Gd": 5.44, "Th": 1.81}, "method": "Learned potentials made this structure. NEP89 quenched the two films, and PET-MAD relaxed them, and then, with every mass set to 25 u, melted the middle of the stack at 5000 K, held it at 3200 K for 4.5 ps, cooled it to 1400 K in 9 ps and then to 100 K, and relaxed it. r²SCAN in VASP at 420 eV (PAW, Γ point, dipole correction) then relaxed it for up to 12 steps, towards 0.12 eV/Å. Atoms tagged 0 stayed where the potentials put them, and those tagged 2 moved as one body. A threshold shift is the vacuum step of a blank, which is the same stack with a layer of HfO₂, less this stack's. The learned potential is poor for open 4f shells, so it melted Y in place of Gd, and only the DFT relaxation tells the two apart. There Gd is trivalent, with its 4f electrons held in the core, so their levels are left out of the gap. Our DFT code has no PAW file of Eu, Gd or Yb with 4f in the core, so VASP calculated these cells. The undoped ones are our DFT code's.", "check_against_measurements": "This method missed its check: for six elements, differences between mean shifts were 0.32 V off, where 0.25 was allowed and predicting no change gives 0.44. That supports a large change's direction, and not its size. The other quantities are unchecked. Measured with Gd alone, in other stacks: about −0.35 V from a cap of unknown dose, though +0.11 V without the gate's silicon overlayer (Caraveo-Frescas et al., Applied Physics Letters, 2012). No measured shift was compared for Th.", "limits": "There is no silicon channel, gate metal or fixed charge, and the layer was put at the interface by hand. The potentials have no explicit long-range electrostatics. PET-MAD's energies favour large dipoles more than r²SCAN's do, so it probably exaggerates differences between layers. The slab's free faces can set its gap. The melt's height is fixed by an assumed volume for each oxide, which the added thickness mostly repeats.", "note": "This is one small glass. Its step scatters from glass to glass by 0.6 to 1.2 V, depending on the layer, so only the mean of many is a prediction. A state's shares are of its weight inside VASP's PAW spheres, and another division would give other shares.", "zero_of_the_shifts": "The blank only adds HfO₂ to HfO₂, which should shift nothing, yet its vacuum step lies 0.26 ± 0.05 V from that of the stack with no layer, for an unknown cause. So the zero of these shifts is unsure by about that much, and those from the blank were mostly more negative than the measured ones.", "threshold_shift_of_all_cells_V": {"mean": -0.355, "standard_error": 0.073, "cells": 128, "mean_from_the_stack_with_no_layer": -0.09}, "r2SCAN": {"vacuum_step_hafnia_less_silica_eV": -1.58, "slab_gap_eV": 4.262, "highest_filled_state_shares": {"O": 0.94, "Si": 0.01, "Hf": 0.03, "Gd": 0.02, "Th": 0.01}, "lowest_empty_state_shares": {"O": 0.14, "Si": 0.0, "Hf": 0.86, "Gd": 0.0, "Th": 0.0}, "threshold_shift_V": -0.261, "largest_force_left_eV_per_angstrom": 0.132, "dopants": {"Gd": {"effective_coordination_number": 5.04, "oxygen_bond_angstrom": 2.265, "share_of_its_oxygens_on_Si": 0.56, "share_of_its_oxygens_on_Hf": 0.48}, "Th": {"effective_coordination_number": 6.73, "oxygen_bond_angstrom": 2.393, "share_of_its_oxygens_on_Si": 0.13, "share_of_its_oxygens_on_Hf": 0.8}}, "Si_O_Si_bridges": 41, "oxygens_on_one_Si": 14, "O_O_bonds": 0}, "structure_from_the_learned_potentials": {"cell_angstrom": [10.5, 10.5, 29.0], "elements": "O Si O Si O O Si Si O Si O Si O O O O Si O O O O Si Si O O O Si O O O O O Si O O O O Si O O O O Si O O Si Si Si O O O Si O O Si O O O O O O Si Si O O O O O Si Si Si Si O Hf O O Hf O O O Hf Hf O O O Hf O Hf O Hf O O Hf O O O O Hf O O O O O Hf Hf O O Hf Hf O O Hf Hf O Hf O O Hf O O O O O O O O Hf O Hf O Hf O O O O O O Hf O O O Hf Hf Hf Gd O O Gd O O O O Gd Th O O Gd O Th O O Gd Gd O O", "tags": "001110000111110001010111100110010101011101101011111100110110000000000011112222222112121111212222121111112121222222222121111222211122121211112111111111111111111111111", "positions_angstrom": [[10.264, 2.8, 5.379], [2.263, 7.018, 6.924], [1.815, 5.383, 10.494], [7.532, 8.425, 15.034], [1.605, 8.824, 13.109], [3.798, 2.827, 8.169], [10.419, 5.594, 7.419], [8.931, 3.667, 5.888], [3.517, 6.931, 5.921], [4.584, 7.24, 15.212], [5.888, 9.611, 10.772], [3.789, 2.554, 9.755], [7.736, 3.83, 11.103], [3.23, 7.376, 11.344], [2.628, 7.058, 8.504], [5.298, 7.05, 7.744], [6.586, 6.3, 8.337], [0.755, 9.269, 16.244], [7.691, 7.498, 8.402], [8.815, 6.38, 10.491], [1.378, 5.684, 6.74], [7.504, 0.738, 13.489], [2.626, 7.554, 12.85], [9.253, 2.242, 9.799], [0.896, 10.417, 11.124], [4.754, 1.205, 6.227], [3.985, 2.627, 6.564], [4.229, 0.976, 9.91], [0.32, 3.579, 11.993], [5.816, 10.239, 8.198], [1.142, 0.468, 6.01], [3.998, 7.886, 13.73], [9.658, 3.0, 8.449], [3.269, 0.276, 12.543], [2.437, 2.69, 6.016], [1.019, 0.869, 13.73], [10.167, 6.987, 8.196], [7.52, 5.477, 11.026], [2.732, 4.105, 12.704], [7.575, 9.129, 16.457], [7.506, 3.908, 5.102], [1.075, 7.974, 10.314], [5.704, 0.295, 9.713], [3.308, 9.922, 7.32], [8.332, 1.407, 12.201], [5.055, 7.336, 6.157], [0.505, 9.432, 9.871], [9.041, 7.475, 9.287], [6.409, 5.744, 9.85], [6.795, 1.472, 10.048], [9.419, 9.003, 9.754], [1.722, 3.984, 11.373], [1.452, 8.335, 6.416], [1.031, 9.946, 8.416], [2.225, 6.882, 10.074], [2.3, 2.795, 10.401], [5.306, 8.948, 5.934], [4.774, 3.412, 10.677], [7.105, 5.936, 12.498], [5.923, 6.235, 5.292], [10.247, 4.506, 8.602], [1.723, 9.815, 6.994], [6.281, 4.722, 5.863], [6.855, 5.044, 7.352], [4.933, 3.802, 5.935], [8.547, 2.899, 7.271], [9.44, 5.187, 6.198], [0.447, 2.175, 7.864], [0.943, 2.064, 6.295], [4.836, 10.209, 6.892], [1.679, 10.444, 12.585], [7.979, 2.265, 10.78], [7.372, 9.566, 13.764], [0.598, 9.665, 18.17], [0.639, 6.56, 23.835], [0.634, 9.002, 23.896], [9.388, 2.614, 23.474], [2.384, 6.609, 21.876], [4.134, 6.559, 23.833], [2.386, 1.362, 21.892], [2.385, 7.855, 23.465], [4.156, 4.125, 18.629], [9.377, 0.399, 18.173], [9.385, 9.334, 22.083], [1.804, 6.398, 13.582], [5.888, 2.614, 23.474], [2.217, 0.463, 17.98], [5.871, 1.469, 19.766], [9.272, 3.01, 18.011], [2.549, 6.796, 19.752], [5.882, 6.613, 21.875], [0.663, 0.257, 20.174], [0.638, 5.196, 22.358], [2.386, 4.08, 22.077], [7.636, 9.002, 23.898], [0.636, 3.758, 23.893], [5.8, 5.388, 18.298], [9.385, 7.858, 23.466], [4.396, 0.66, 16.143], [4.077, 0.239, 20.149], [7.363, 7.922, 19.5], [4.358, 7.88, 19.491], [5.739, 2.806, 18.035], [9.238, 6.71, 19.724], [4.136, 10.448, 22.374], [2.642, 5.48, 18.274], [9.388, 6.61, 21.879], [9.42, 1.731, 19.712], [7.637, 10.45, 22.376], [5.887, 4.084, 22.079], [7.637, 1.316, 23.851], [2.386, 2.611, 23.474], [0.636, 10.448, 22.375], [9.39, 4.08, 22.075], [7.639, 5.196, 22.356], [0.639, 1.314, 23.851], [4.134, 9.0, 23.894], [7.838, 9.583, 18.443], [4.137, 1.314, 23.85], [1.089, 3.2, 15.422], [4.145, 5.41, 20.305], [4.121, 2.744, 20.054], [7.564, 2.718, 19.836], [5.887, 9.338, 22.087], [7.639, 3.759, 23.889], [5.886, 1.366, 21.892], [5.885, 7.856, 23.465], [6.219, 3.704, 13.923], [7.444, 5.236, 14.409], [4.114, 5.708, 15.208], [4.136, 5.196, 22.358], [2.385, 9.334, 22.083], [0.704, 2.819, 19.738], [9.387, 1.36, 21.893], [3.747, 2.993, 14.938], [7.634, 6.561, 23.829], [1.963, 8.381, 18.802], [2.366, 1.598, 19.722], [0.608, 5.869, 20.052], [7.65, 5.412, 20.218], [4.135, 3.757, 23.89], [7.594, 4.174, 18.302], [2.426, 4.668, 14.709], [5.857, 6.674, 19.817], [0.392, 7.53, 15.066], [5.91, 1.048, 13.294], [7.702, 0.202, 20.246], [4.624, 2.909, 12.708], [7.194, 4.218, 16.287], [2.672, 2.926, 17.829], [9.65, 8.367, 18.722], [1.167, 5.754, 16.002], [4.04, 9.572, 18.019], [0.645, 4.301, 17.754], [8.718, 7.375, 14.756], [8.107, 1.479, 14.763], [2.396, 1.399, 15.846], [6.229, 7.358, 14.898], [5.928, 2.258, 15.784], [9.127, 5.599, 18.081], [4.165, 8.151, 16.409], [10.04, 2.667, 13.762], [5.065, 9.592, 12.64], [9.174, 4.547, 14.241], [6.056, 0.063, 18.297]]}, "structure_after_r2SCAN": {"cell_angstrom": [10.5, 10.5, 29.0], "elements": "O Si O Si O O Si Si O Si O Si O O O O Si O O O O Si Si O O O Si O O O O O Si O O O O Si O O O O Si O O Si Si Si O O O Si O O Si O O O O O O Si Si O O O O O Si Si Si Si O Hf O O Hf O O O Hf Hf O O O Hf O Hf O Hf O O Hf O O O O Hf O O O O O Hf Hf O O Hf Hf O O Hf Hf O Hf O O Hf O O O O O O O O Hf O Hf O Hf O O O O O O Hf O O O Hf Hf Hf Gd O O Gd O O O O Gd Th O O Gd O Th O O Gd Gd O O", "tags": "001110000111110001010111100110010101011101101011111100110110000000000011112222222112121111212222121111112121222222222121111222211122121211112111111111111111111111111", "positions_angstrom": [[10.264, 2.8, 5.379], [2.263, 7.018, 6.924], [1.819, 5.427, 10.445], [7.481, 8.553, 14.934], [1.617, 8.958, 13.006], [3.798, 2.827, 8.169], [10.419, 5.594, 7.419], [8.931, 3.667, 5.888], [3.517, 6.931, 5.921], [4.555, 7.351, 15.152], [5.913, 9.661, 10.768], [3.783, 2.597, 9.744], [7.729, 3.875, 11.111], [3.256, 7.458, 11.278], [2.628, 7.058, 8.504], [5.298, 7.05, 7.744], [6.586, 6.3, 8.337], [0.811, 9.665, 16.017], [7.691, 7.498, 8.402], [8.826, 6.39, 10.479], [1.378, 5.684, 6.74], [7.48, 0.833, 13.441], [2.61, 7.657, 12.761], [9.247, 2.257, 9.794], [0.871, 10.494, 11.042], [4.754, 1.205, 6.227], [3.985, 2.627, 6.564], [4.252, 1.027, 9.949], [0.241, 3.672, 11.866], [5.816, 10.239, 8.198], [1.142, 0.468, 6.01], [3.937, 7.984, 13.694], [9.658, 3.0, 8.449], [3.216, 0.482, 12.544], [2.437, 2.69, 6.016], [0.895, 0.987, 13.588], [10.167, 6.987, 8.196], [7.512, 5.519, 11.0], [2.658, 4.18, 12.641], [7.468, 9.319, 16.322], [7.506, 3.908, 5.102], [1.063, 8.004, 10.318], [5.718, 0.333, 9.701], [3.308, 9.922, 7.32], [8.31, 1.459, 12.154], [5.055, 7.336, 6.157], [0.48, 9.451, 9.85], [9.041, 7.485, 9.278], [6.4, 5.746, 9.833], [6.785, 1.537, 9.993], [9.403, 9.017, 9.739], [1.672, 4.036, 11.303], [1.452, 8.335, 6.416], [1.031, 9.946, 8.416], [2.224, 6.924, 10.057], [2.294, 2.814, 10.397], [5.306, 8.948, 5.934], [4.755, 3.53, 10.591], [7.033, 6.061, 12.418], [5.923, 6.235, 5.292], [10.247, 4.506, 8.602], [1.723, 9.815, 6.994], [6.281, 4.722, 5.863], [6.855, 5.044, 7.352], [4.933, 3.802, 5.935], [8.547, 2.899, 7.271], [9.44, 5.187, 6.198], [0.447, 2.175, 7.864], [0.943, 2.064, 6.295], [4.836, 10.209, 6.892], [1.637, 10.579, 12.489], [7.962, 2.316, 10.751], [7.352, 9.67, 13.667], [0.574, 10.081, 17.942], [0.609, 7.016, 23.544], [0.603, 9.458, 23.606], [9.358, 3.07, 23.183], [2.354, 7.066, 21.586], [4.104, 7.015, 23.543], [2.355, 1.818, 21.602], [2.354, 8.312, 23.175], [4.123, 4.561, 18.404], [9.339, 0.789, 17.899], [9.355, 9.79, 21.793], [1.753, 6.505, 13.435], [5.857, 3.07, 23.184], [2.183, 0.874, 17.733], [5.828, 1.912, 19.505], [9.229, 3.394, 17.803], [2.534, 7.226, 19.488], [5.852, 7.07, 21.585], [0.621, 0.664, 19.902], [0.608, 5.653, 22.068], [2.355, 4.536, 21.786], [7.606, 9.458, 23.608], [0.606, 4.215, 23.602], [5.785, 5.8, 18.039], [9.355, 8.314, 23.176], [4.33, 0.756, 15.808], [4.071, 0.679, 19.862], [7.348, 8.346, 19.27], [4.329, 8.293, 19.28], [5.655, 3.215, 17.842], [9.2, 7.131, 19.448], [4.105, 10.905, 22.084], [2.627, 5.911, 18.042], [9.358, 7.066, 21.589], [9.373, 2.122, 19.449], [7.607, 10.906, 22.086], [5.857, 4.541, 21.789], [7.607, 1.773, 23.561], [2.356, 3.068, 23.184], [0.605, 10.905, 22.084], [9.359, 4.536, 21.784], [7.609, 5.652, 22.065], [0.609, 1.771, 23.56], [4.104, 9.456, 23.604], [7.818, 9.987, 18.203], [4.107, 1.77, 23.559], [1.036, 3.396, 15.264], [4.138, 5.845, 20.038], [4.096, 3.186, 19.847], [7.52, 3.134, 19.605], [5.857, 9.794, 21.796], [7.609, 4.215, 23.598], [5.856, 1.822, 21.602], [5.855, 8.312, 23.175], [6.204, 3.819, 13.828], [7.378, 5.402, 14.304], [4.078, 5.825, 15.148], [4.105, 5.652, 22.067], [2.354, 9.791, 21.793], [0.648, 3.204, 19.528], [9.356, 1.817, 21.603], [3.701, 3.166, 14.85], [7.604, 7.018, 23.539], [1.93, 8.802, 18.561], [2.352, 2.043, 19.454], [0.574, 6.291, 19.784], [7.614, 5.846, 19.957], [4.105, 4.213, 23.6], [7.566, 4.574, 18.092], [2.386, 4.814, 14.591], [5.836, 7.097, 19.539], [0.382, 7.802, 14.913], [5.895, 1.162, 13.24], [7.667, 0.619, 19.972], [4.587, 2.978, 12.626], [7.152, 4.461, 16.129], [2.617, 3.353, 17.729], [9.625, 8.77, 18.435], [1.152, 5.993, 15.829], [4.025, 9.952, 17.757], [0.621, 4.669, 17.611], [8.696, 7.541, 14.682], [8.049, 1.589, 14.723], [2.272, 1.474, 15.504], [6.196, 7.472, 14.793], [5.859, 2.425, 15.699], [9.086, 5.988, 17.841], [4.179, 8.28, 16.347], [9.923, 2.844, 13.683], [5.026, 9.706, 12.629], [9.118, 4.767, 14.101], [6.09, 0.586, 17.949]]}, "run_times": ["melt and quench of 2 cells with the learned potential PET-MAD, 64 runs (165 atoms): 2,091 to 6,829 s each on 4 vCPUs (AMD EPYC, Intel Xeon).", "r²SCAN relaxation in VASP, 128 runs (165 atoms): 1,042 to 4,880 s each on 16 vCPUs (AMD EPYC, Intel Xeon).", "HSE06 single point in VASP, 4 runs (165 atoms): 1,781 to 2,546 s each on 16 vCPUs (AMD EPYC)."]}